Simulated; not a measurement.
{"formula": "Hf4Nb2In3C3", "space_group": "C2/c", "property": "relaxed structure and formation energy", "method": {"name": "r²SCAN", "program": "dft", "known_error": "On alloys and other crystals with few anions or none in our tests, it missed measured formation enthalpies by 0.05 eV per atom and volumes by 1.5% on average. Its competing phases and elements may have used any of our builds. Put on one zero, their energies agreed within 0.13 meV per atom in nine of ten, but about one magnetic run in fifty ended in another state."}, "notes": ["A learned potential took the relaxation's first steps, and DFT finished it. No distortion of lower symmetry was looked for, except any that an order of spins or orbitals brings, so the crystal may be unstable against one.", "The values with spin–orbit coupling rest on a further run, with no atom moved. All the others leave it out.", "The hull is built from a list of measured and predicted phases of these elements, in the same method. Most of those were relaxed by a learned potential and then loosely by DFT, which in a few left the potential's cell as it was.", "In our tests the cohesive energies of 22 transition metals missed by 0.4 eV per atom on average, and a compound carries its elements' errors in proportion.", "The states at the Fermi level are averaged over about 0.1 eV.", "A label such as Hf1 counts that element's sites, in the structure's order.", "Our list of phases has no other structure of this formula, so none was compared."], "values": {"formation_energy_eV_per_atom": -0.727, "energy_above_hull_meV_per_atom": 0, "cohesive_energy_eV_per_atom": 6.42, "band_gap_eV": 0.0, "states_at_fermi_level_per_eV_per_atom": 0.42, "unenhanced_sommerfeld_coefficient_mJ_per_K2_per_mol_of_atoms": 0.99, "density_g_per_cm3": 10.48, "volume_Å3_per_atom": 16.91, "magnetic_order": "none", "formation_energy_with_spin_orbit_eV_per_atom": -0.731, "band_gap_with_spin_orbit_eV": 0.0, "states_at_fermi_level_with_spin_orbit_per_eV_per_atom": 0.42, "dimensions_of_bonding": 3, "is_polar": false, "nearest_neighbours_Å": {"Nb–C": 2.19, "Hf–C": 2.25, "Hf–In": 3.08}, "neighbours": {"Hf1 and Hf2": "3 C at 2.25 to 2.27 Å, 4 Nb at 3.05 to 3.30 Å, 3 In at 3.08 to 3.09 Å and 5 Hf at 3.12 to 3.29 Å", "Nb": "3 C (1 at 2.19 and 2 at 2.21 Å), 1 Nb at 2.98 Å, 8 Hf at 3.05 to 3.30 Å and 3 In (1 at 3.09 and 2 at 3.10 Å)", "In1 and In2": "4 Hf at 3.08 to 3.09 Å, 2 Nb at 3.09 to 3.10 Å and 6 In at 3.13 to 3.34 Å [anticuboctahedron]", "C1": "2 Nb at 2.19 Å and 4 Hf at 2.27 Å [CNb₂Hf₄ octahedron, angles 86 to 94°]", "C2": "2 Nb at 2.21 Å and 4 Hf (2 at 2.25 and 2 at 2.27 Å) [CNb₂Hf₄ octahedron, angles 85 to 95°]"}, "lowest_mixture_of_other_formulas": [{"formula": "Hf2InC", "space_group": "P6_3/mmc", "share_of_atoms": 0.5, "formation_energy_eV_per_atom": -0.819, "structure_is_from": "the Materials Project"}, {"formula": "Hf2Nb4In3C3", "space_group": "C2/c", "share_of_atoms": 0.5, "formation_energy_eV_per_atom": -0.632, "structure_is_from": "OQMD"}], "energy_above_that_mixture_meV_per_atom": -1}, "structure": {"cell": {"a": 9.796, "b": 5.661, "c": 14.994, "beta": 102.56}, "sites": [["Hf", "8f", 0.1119, 0.0804, 0.0854], ["Hf", "8f", 0.2201, 0.0847, 0.4145], ["Nb", "8f", 0.0586, 0.4157, 0.922], ["In", "4e", 0, 0.9022, 0.25], ["In", "8f", 0.1595, 0.4234, 0.2492], ["C", "4c", 0.25, 0.25, 0], ["C", "8f", 0.0829, 0.2509, 0.5]], "relaxed_in": "r²SCAN", "before_relaxation": {"source": "a calculated one from the Open Quantum Materials Database", "space_group": "C2/c", "cell": {"a": 9.832, "b": 5.681, "c": 15.064, "beta": 102.57}, "sites": [["Hf", "8f", 0.1119, 0.0809, 0.085], ["Hf", "8f", 0.2204, 0.0846, 0.415], ["Nb", "8f", 0.0583, 0.4157, 0.9217], ["In", "4e", 0, 0.9032, 0.25], ["In", "8f", 0.1599, 0.423, 0.2494], ["C", "4c", 0.25, 0.25, 0], ["C", "8f", 0.0831, 0.2502, 0.5]]}}, "notes_on_the_results": {"notes": ["Through its 3 C, each Hf shares edges with 2 Hf and 1 Nb, and corners with 5 Hf (Hf–C–Hf 92 to 180°) and 4 Nb. Through its 3 C, Nb shares edges with 2 Hf and 1 Nb, and corners with 8 Hf and 1 Nb (Nb–C–Nb 180°). That count leaves out In.", "The formation energy is relative to hcp Hf, bcc Nb, tetragonal In and graphite.", "The relaxed crystal is itself among the listed phases, one from OQMD.", "No lower state came from starting with parallel or opposed spins."]}, "run_times": {"relaxation_and_ground_state": ["The learned potential PET-MAD, first guess at the structure, which DFT may not use (24 atoms): 10 s on 4 vCPUs (AMD EPYC).", "r²SCAN single point (24 atoms, 24 k-points, spin-polarised): 50 s on 4 vCPUs (Intel Xeon).", "r²SCAN single point, 12 runs: from 12 s (24 atoms, 96 k-points, light settings) to 2.4 min (48 atoms, 50 k-points, spin-polarised, light settings) on 16 vCPUs, summing to 11 min.", "r²SCAN relaxation (24 atoms, 98 k-points, 6 steps): 70 s on 16 vCPUs (Intel Xeon).", "r²SCAN single point with band energies (24 atoms, 120 k-points, bands at 164 k-points): 54 s on 16 vCPUs (Intel Xeon).", "r²SCAN single point with density of states (24 atoms, 50 k-points, 400-point k-mesh for the density of states): 44 s on 16 vCPUs (Intel Xeon).", "r²SCAN+SOC single point with density of states (24 atoms, 50 k-points, 400-point k-mesh for the density of states): 2.2 min on 16 vCPUs (Intel Xeon).", "Together these used 4.4 vCPU-hours."]}}